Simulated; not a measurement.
{"formula": "KYP4O12", "space_group": "C2/c", "property": "refractive index and optical absorption", "method": {"name": "r²SCAN by independent particles, moved to HSE06's gap, without excitons, local fields, phonons or spin–orbit coupling", "program": "dft", "known_error": "In our tests on 54 crystals with direct gaps over 1.2 eV, it missed the refractive index measured below the gap by 3% on average, while Abbe numbers were about a quarter too high, and absorption near the edge was often only half the measured."}, "notes": ["The onsets share the error of HSE06's gap. In our tests on 19 crystals other than halides to which it gave over 6 eV, HSE06 missed the measured gap, mostly an edge of absorption, by 0.65 eV on average, and was usually too narrow.", "The remaining notes are on the crystal's structure and ground state.", "The gap in r²SCAN is typically 20 to 30% too narrow, by our tests."], "values": {"refractive_index_at_long_wavelengths": 1.61, "electronic_permittivity": 2.58, "refractive_index_at_589_nm": 1.62, "refractive_index_at_589_nm_by_polarisation": {"along b": 1.61, "at 8° from a": 1.61, "nearly perpendicular to the ab plane": 1.63}, "birefringence_at_long_wavelengths": 0.027, "birefringence_at_589_nm": 0.028, "abbe_number": 80, "onset_of_direct_absorption_at_1_per_μm_eV": 8.09, "onset_above_band_gap_eV": 0.61, "onset_of_direct_absorption_at_10_per_μm_eV": 8.88, "direct_absorption_at_589_nm_per_μm": 0, "efficiency_of_an_ideal_solar_cell_0.5_μm_thick_by_direct_absorption_percent": 0.0}, "structure": {"cell": {"a": 7.815, "b": 12.323, "c": 10.442, "beta": 111.01}, "sites": [["K", "4e", 0, 0.1838, 0.25], ["Y", "4e", 0, 0.8807, 0.25], ["P", "8f", 0.0426, 0.3283, 0.9977], ["P", "8f", 0.2192, 0.4767, 0.4397], ["O", "8f", 0.057, 0.242, 0.6008], ["O", "8f", 0.0681, 0.4288, 0.9109], ["O", "8f", 0.098, 0.3708, 0.4322], ["O", "8f", 0.1459, 0.011, 0.4177], ["O", "8f", 0.2129, 0.2998, 0.1144], ["O", "8f", 0.2196, 0.0282, 0.6786]], "relaxed_in": "r²SCAN", "starting_structure": "a measured one from the Crystallography Open Database"}, "ground_state": {"method": "r²SCAN", "program": "dft", "energy_above_hull_meV_per_atom": 0, "magnetic_order": "none"}, "notes_on_the_results": {"notes": ["Every transition is moved up by 1.17 eV, which makes the least direct gap 7.48 eV, as in HSE06. That is also its band gap.", "The transition across r²SCAN's least direct gap, at Γ, is forbidden or nearly so: its Kane energy 2|p|²/m is under 0.01 eV. The first transition at that point whose mean Kane energy is 1 eV or more lies 1.04 eV higher.", "Direct absorption that is under 1 per μm, but can still matter in a thick piece, begins at the least direct gap of 7.48 eV.", "Some polarisation reaches 1 per μm at 8.02 eV, and at 8.48 eV all of them do, a spread of 0.45 eV. The first polarisation lies at 6° from c and the last perpendicular to the bc plane, 83° apart.", "Up to 14 eV, the mean ε₂, smoothed by 0.1 eV, has a peak of 3.1 at 11.3 eV."]}, "run_times": {"this_property": ["HSE06 single point with band energies (36 atoms, 12 k-points, bands at 5 k-points): 29 s on 16 vCPUs (AMD EPYC).", "r²SCAN single point with independent-particle optics (36 atoms, 45 k-points, 232 bands, k·p interpolation between the k-points): 46 s on 16 vCPUs (AMD EPYC).", "r²SCAN single point with independent-particle optics (36 atoms, 45 k-points, 1 k-point for the optics, 82 empty bands): 21 s on 16 vCPUs (AMD EPYC).", "Together these used 26 vCPU-minutes."]}}